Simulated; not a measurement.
{"series": "Core levels after adsorption of butyl compounds, BuX, on α-cristobalite SiO₂(101) with 2.4 OSiMe₃ and 2.4 OH per nm²", "what_changes": "the head group X", "about": "These values are gathered from the members' own records, and the series may have further members that aren't given here. A pair of members is compared in the methods that have both. The methods disagree on it if two put it in opposite orders, each by more than any stated margin, and it's otherwise too close to tell if one is within that margin. Signs are counted likewise. A percentage is null where the mean size is within the margin. Agreement between methods doesn't show that they're right.", "quantities": [{"quantity": "shift of the named atom's line from the free molecule's, in eV", "methods_and_checks": ["Plane-wave PAW DFT in VASP 6.6.1, as the difference of total energies with and without a core hole, corrected on a surface for the hole's periodic images. Each functional takes the same structure, which r²SCAN+rVV10 in our DFT code relaxed, mostly from a learned potential's proposal. Each element's binding energies are tied to one measured line, so the functionals' agreement on their size shows little, and it's their changes between members that test them. The runs have a frozen core, and on our test molecules r²SCAN's 2p shifts of Al, Si, P and S were on average 6 to 7% larger than all-electron PySCF's, by up to 0.6 eV, and some metals' were off by as large a share or more. A small shift whose initial- and final-state parts nearly cancel can be off by a larger one. A member with unlike atoms of an element gives the sort that its note names. Unless the quantity names an element, that atom can be of another element from one member to the next, as the one that binds comes first. Outside metals each face has its own zero, its vacuum level, so a change of binding energy between faces includes that of their potentials, and spectra wouldn't show it as it stands. Members can differ in their site and coverage, and their own records have the known errors."], "members": [{"member": "BuNH2", "note": "1s of N in BuNH2 (which has no bond to the surface), bonded to 2 H and C; counted from free BuNH2's N bonded to 2 H and C; its sort is unchecked against measurements", "r²SCAN": -0.63, "HSE06": -0.65, "PBEsol": -0.68}, {"member": "BuOH", "note": "1s of O in BuOH (which has no bond to the surface), bonded to H and C; counted from free BuOH's O bonded to H and C; its sort is unchecked against measurements", "r²SCAN": -1.18, "HSE06": -1.19, "PBEsol": -1.22}, {"member": "BuPO3H2", "note": "2p3/2 of P in BuPO3H2 (which has no bond to the surface), bonded to 3 O and C; counted from free BuPO3H2's P bonded to 3 O and C; its sort is unchecked against measurements", "r²SCAN": -1.01, "HSE06": -1.03, "PBEsol": -1.07}], "agreement": {"margin": 0.1, "all methods": {"on_each_member's_sign": {"agree": 3, "disagree": 0}, "on_each_pair's_order": {"agree": 3, "disagree": 0}}, "HSE06 against r²SCAN": {"on_each_member's_sign": {"agree": 3, "disagree": 0}, "on_each_pair's_order": {"agree": 3, "disagree": 0}, "mean_difference": -0.0167, "mean_absolute_difference_as_percent_of_the_mean_size": 1.8, "mean_absolute_difference_in_changes_between_members_as_percent_of_their_mean_size": 1.8}, "PBEsol against r²SCAN": {"on_each_member's_sign": {"agree": 3, "disagree": 0}, "on_each_pair's_order": {"agree": 3, "disagree": 0}, "mean_difference": -0.05, "mean_absolute_difference_as_percent_of_the_mean_size": 5.3, "mean_absolute_difference_in_changes_between_members_as_percent_of_their_mean_size": 3.6}}}, {"quantity": "C 1s binding energy from the clean face's vacuum level, in eV", "methods_and_checks": ["Plane-wave PAW DFT in VASP 6.6.1, as the difference of total energies with and without a core hole, corrected on a surface for the hole's periodic images. Each functional takes the same structure, which r²SCAN+rVV10 in our DFT code relaxed, mostly from a learned potential's proposal. Each element's binding energies are tied to one measured line, so the functionals' agreement on their size shows little, and it's their changes between members that test them. The runs have a frozen core, and on our test molecules r²SCAN's 2p shifts of Al, Si, P and S were on average 6 to 7% larger than all-electron PySCF's, by up to 0.6 eV, and some metals' were off by as large a share or more. A small shift whose initial- and final-state parts nearly cancel can be off by a larger one. A member with unlike atoms of an element gives the sort that its note names. Unless the quantity names an element, that atom can be of another element from one member to the next, as the one that binds comes first. Outside metals each face has its own zero, its vacuum level, so a change of binding energy between faces includes that of their potentials, and spectra wouldn't show it as it stands. Members can differ in their site and coverage, and their own records have the known errors."], "members": [{"member": "BuNH2", "note": "1s of C in BuNH2 (which has no bond to the surface), bonded to 2 H, N and C; its sort is unchecked against measurements", "r²SCAN": 290.52, "HSE06": 290.55, "PBEsol": 290.51}, {"member": "BuOH", "note": "1s of C in BuOH (which has no bond to the surface), bonded to 2 H, O and C; its sort is unchecked against measurements", "r²SCAN": 291.01, "HSE06": 291.04, "PBEsol": 290.96}, {"member": "BuPO3H2", "note": "1s of C in BuPO3H2 (which has no bond to the surface), bonded to 2 H, C and P; its sort is unchecked against measurements", "r²SCAN": 289.96, "HSE06": 290.02, "PBEsol": 289.98}], "agreement": {"margin": 0.1, "all methods": {"on_each_member's_sign": {"agree": 3, "disagree": 0}, "on_each_pair's_order": {"agree": 3, "disagree": 0}}, "HSE06 against r²SCAN": {"on_each_member's_sign": {"agree": 3, "disagree": 0}, "on_each_pair's_order": {"agree": 3, "disagree": 0}, "mean_difference": 0.04, "mean_absolute_difference_as_percent_of_the_mean_size": 0.0, "mean_absolute_difference_in_changes_between_members_as_percent_of_their_mean_size": 2.9}, "PBEsol against r²SCAN": {"on_each_member's_sign": {"agree": 3, "disagree": 0}, "on_each_pair's_order": {"agree": 3, "disagree": 0}, "mean_difference": -0.0133, "mean_absolute_difference_as_percent_of_the_mean_size": 0.0, "mean_absolute_difference_in_changes_between_members_as_percent_of_their_mean_size": 6.7}}}, {"quantity": "O 1s binding energy from the clean face's vacuum level, in eV", "methods_and_checks": ["Plane-wave PAW DFT in VASP 6.6.1, as the difference of total energies with and without a core hole, corrected on a surface for the hole's periodic images. Each functional takes the same structure, which r²SCAN+rVV10 in our DFT code relaxed, mostly from a learned potential's proposal. Each element's binding energies are tied to one measured line, so the functionals' agreement on their size shows little, and it's their changes between members that test them. The runs have a frozen core, and on our test molecules r²SCAN's 2p shifts of Al, Si, P and S were on average 6 to 7% larger than all-electron PySCF's, by up to 0.6 eV, and some metals' were off by as large a share or more. A small shift whose initial- and final-state parts nearly cancel can be off by a larger one. A member with unlike atoms of an element gives the sort that its note names. Unless the quantity names an element, that atom can be of another element from one member to the next, as the one that binds comes first. Outside metals each face has its own zero, its vacuum level, so a change of binding energy between faces includes that of their potentials, and spectra wouldn't show it as it stands. Members can differ in their site and coverage, and their own records have the known errors."], "members": [{"member": "BuOH", "note": "1s of O in BuOH (which has no bond to the surface), bonded to H and C; its sort is unchecked against measurements", "r²SCAN": 537.46, "HSE06": 537.44, "PBEsol": 537.49}, {"member": "BuPO3H2", "note": "1s of O in BuPO3H2 (which has no bond to the surface), bonded to P; its sort is unchecked against measurements", "r²SCAN": 535.84, "HSE06": 535.79, "PBEsol": 535.88}], "agreement": {"margin": 0.1, "all methods": {"on_each_member's_sign": {"agree": 2, "disagree": 0}, "on_each_pair's_order": {"agree": 1, "disagree": 0}}, "HSE06 against r²SCAN": {"on_each_member's_sign": {"agree": 2, "disagree": 0}, "on_each_pair's_order": {"agree": 1, "disagree": 0}, "mean_difference": -0.035, "mean_absolute_difference_as_percent_of_the_mean_size": 0.0, "mean_absolute_difference_in_changes_between_members_as_percent_of_their_mean_size": 1.9}, "PBEsol against r²SCAN": {"on_each_member's_sign": {"agree": 2, "disagree": 0}, "on_each_pair's_order": {"agree": 1, "disagree": 0}, "mean_difference": 0.035, "mean_absolute_difference_as_percent_of_the_mean_size": 0.0, "mean_absolute_difference_in_changes_between_members_as_percent_of_their_mean_size": 0.6}}}]}